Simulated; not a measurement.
{"formula": "MgZn4Se5", "space_group": "P3m1", "property": "orbital make-up of the electronic states", "method": {"name": "r²SCAN, with Löwdin's projections of the states", "program": "our DFT code", "known_error": "In our tests on 61 crystals, our DFT code and VASP agreed within 0.05 eV on a centre and 1 point on a share nine times in ten, but another choice of orbitals often changes a share by 10 to 60% of itself, and typically moves a centre by 0.1 eV, or by 0.3 for an early metal's d and 0.7 for a metal's p."}, "notes": ["Our DFT code projects the states on free atoms' orbitals, made orthogonal by Löwdin's method, and our own script averages over energy, so counts and shares are approximate.", "A shell's centre is the mean energy of the middle 80% of its filled states, over all its element's atoms, and its marks are the means around their 10% and 90% points. Its count includes its share of the bonds, so a formally empty shell has one too.", "In our tests against measurement (in arXiv:1505.05245 and arXiv:2007.11150), r²SCAN put the d states of Zn and Cd 1.6 to 3.2 eV too high.", "Energies are from the valence-band top, and states are counted down to −17 eV. A shell may have gaps between its marks, so its centre is a mean and needn't be a level. Weight in a distant band can pull a mark far out, and the centre too.", "The shares of the highest filled and the lowest empty state are means over any states that are degenerate with them. Those within 0.3 eV can differ, since a flatter band nearby can outweigh that state.", "These states are calculated without spin–orbit coupling, which would split Se 4p.", "The remaining notes are on the crystal's structure and ground state.", "The gap in r²SCAN is typically 20 to 30% too narrow, by our tests."], "caution": "Some of these results are doubtful; see the notes after them.", "values": {"filled_shells": {"Zn 3d": {"electrons_per_atom": 10.0, "centre_eV": -6.33, "lower_mark_eV": -6.5, "upper_mark_eV": -5.9}, "Se 4p": {"electrons_per_atom": 5.2, "centre_eV": -2.31, "lower_mark_eV": -5.0, "upper_mark_eV": -0.8}}, "shares_within_0.3_eV_of_the_valence_band_top_percent": {"Se 4p": 91, "Zn 3d": 6, "the rest": 2}, "shares_within_0.3_eV_of_the_conduction_band_bottom_percent": {"Se 4p": 8, "the rest": 92}, "shares_of_the_highest_filled_state_percent": {"Se 4p": 92, "Zn 3d": 7, "the rest": 1}, "shares_of_the_lowest_empty_state_percent": {"Se 4p": 1, "the rest": 99}}, "structure": {"cell": {"a": 4.038, "c": 33.209}, "sites": [["Mg", "1a", 0, 0, 0], ["Mg", "1a", 0, 0, 0.2048], ["Zn", "1a", 0, 0, 0.4056], ["Zn", "1a", 0, 0, 0.6024], ["Zn", "1a", 0, 0, 0.7991], ["Zn", "1b", "1/3", "2/3", 0.1023], ["Zn", "1b", "1/3", "2/3", 0.3072], ["Zn", "1b", "1/3", "2/3", 0.504], ["Zn", "1b", "1/3", "2/3", 0.7008], ["Zn", "1b", "1/3", "2/3", 0.8974], ["Se", "1a", 0, 0, 0.1271], ["Se", "1a", 0, 0, 0.3315], ["Se", "1a", 0, 0, 0.5283], ["Se", "1a", 0, 0, 0.7251], ["Se", "1a", 0, 0, 0.9222], ["Se", "1b", "1/3", "2/3", 0.0285], ["Se", "1b", "1/3", "2/3", 0.2334], ["Se", "1b", "1/3", "2/3", 0.4299], ["Se", "1b", "1/3", "2/3", 0.6267], ["Se", "1b", "1/3", "2/3", 0.8234]], "relaxed_in": "r²SCAN", "starting_structure": "a calculated one from the Alexandria database"}, "ground_state": {"method": "r²SCAN", "program": "our DFT code", "energy_above_hull_meV_per_atom": 14, "magnetic_order": "none"}, "notes_on_the_results": {"notes": ["The rest of the states lies in shells that aren't named, such as most elements' outer s, or in no orbital, as between the atoms. At the conduction-band bottom it is so large that the named shells are a poor description. Most metals' empty p shells aren't projected on, so their neighbours' counts and shares take in part of that weight."]}, "run_times": {"this_property": ["Our DFT code, r²SCAN single point with density of states (20 atoms, 147 k-points, 768-point k-mesh for the density of states): 80 s on 16 vCPUs (AMD EPYC)."]}}